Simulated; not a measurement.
{"film": "amorphous ZrSiO₄", "guest": "Zr", "method": "Plane-wave PAW DFT in our DFT code, at Γ, in fixed periodic cells with one added atom of the guest. Many starts were proposed by a learned potential, and r²SCAN found every structure here, with a cutoff of 330 eV, coarse grids and a held total spin. Energies are single points at those structures, with a free spin and the program's search for lower electronic states, in r²SCAN, r²SCAN+rVV10 and PBEsol at 570 eV, and in HSE06 and DD-PBE0 at 510 eV. (The cutoffs are smooth, and the program's warnings quote their upper ends, 10% higher.) Another method may prefer another site, spin or path than r²SCAN's. DD-PBE0 is PBE0 with 1/ε∞ of exact exchange, here 0.3. A full shell with a wide gap was tested for a magnetic state only in r²SCAN. There is no spin–orbit coupling, and no thermal or zero-point term. A cell's highest filled and lowest empty Kohn–Sham levels are given where they lie at the guest, shifted for its images, which can put them outside the gap.", "cells": "The film is modelled by 6 periodic cells, with no surface, which were chosen from 8 for a low energy, a wide gap and few dangling bonds. First the learned potential PET-MAD-S 1.6 quenched them from the melt at a median rate of about 70 K/ps, with springs to keep hot anions from pairing. r²SCAN, in an earlier build of our DFT code, then aged each by keeping whichever of over 100 local disturbances lowered it, and r²SCAN+rVV10 relaxed it to zero stress. This record uses 2 of them.", "check_against_measurements": "We found no measured energy of solution or charge level to check these against. Ten ions' bonds in silica, two silicate glasses and As₂Se₃ were a mean of 3.7% from those in X-ray absorption, and mostly too long, which missed our mark of 3%. The measured ions have compensating charges nearby, which these lack, and six are in a glass of another composition.", "known_errors": "Cells scatter by a median 0.14 eV, and in 10 trials another seed's first search moved the stablest energy by a mean of 0.15 eV (each about 6% of a typical one), and at worst by 0.65 eV. In cells four times as large, 9 energies at charge +1 moved by a mean of 0.02 eV (about 1%), 16 at +2 by 0.10 eV (2%), and 10 at higher charges by 0.25 eV (5%), and at worst by 0.53 eV. About a tenth of charged sites have a potential that is centred away from the guest, and can be further off. VASP's r²SCAN, at the same structures, differed from 21 energies of solution by a mean of 0.04 eV (1.5%). A search twice as hard found a site over 0.1 eV lower for 16 of 81 charges, and ended that much higher for 3. Real films have rarer and deeper sites, and other defects, than a few small cells do, and their density may differ.", "film_alone": {"atoms_in_a_cell": {"O": 72, "Si": 18, "Zr": 18}, "density_g_per_cm3": 3.84, "r²SCAN_permittivity_at_Γ_as_a_median_of_three_cells": {"static": 10.43, "optical": 3.29}, "gap_at_Γ_eV": {"r²SCAN": 4.34, "r²SCAN+rVV10": 4.32, "PBEsol": 3.81, "HSE06": 5.51, "DD-PBE0": 6.78}}, "definitions": "An energy of solution is that of moving one atom from its own crystal (hcp Zr, relaxed in each semilocal method on a dense mesh), or from the vacuum, to the lowest site found in a cell. Any electrons go to or from the middle of that method's gap. A real contact sets another Fermi level, and each eV higher adds the charge × 1 eV, so a negative energy needn't mean that the metal dissolves. A charge is the whole cell's, and needn't be the guest's oxidation state. Its images are corrected by Kumagai and Oba's scheme. Charges from 0 to +4 were tried. A learned potential relaxed over 100 starts in a cell, in its voids and its bonds, and at each charge r²SCAN relaxed the lowest few and some others. In cell 1 r²SCAN also started from low sites found there for Sn, Ru and Hf. In cell 2 r²SCAN also started from low sites found there for Ta, V and Hf. The guest replaces no atom, so a slow reaction with the film could end lower. A charge has values only if r²SCAN leaves no loose electron, hole or spin in the film in at least half of the cells, though the film's own bonds may take up or give a pair of electrons. A level under 0 or over the gap lies in a band. Two of the film's atoms count as bonded up to 0.33 Å over their covalent radii's sum, unless both are Si, Ge, B or P and they share two or more N, O or C neighbours. A bond is listed as broken or made only if their distance also changes by over 0.5 Å, and a metal's contacts with metals, Si or Ge aren't listed.", "stablest_charge_at_mid-gap": {"r²SCAN": "+4", "r²SCAN+rVV10": "+4", "PBEsol": "+4", "HSE06": "+4", "DD-PBE0": "+4"}, "its_mean_energy_of_solution_eV": {"from_its_crystal": {"r²SCAN": -5.34, "r²SCAN+rVV10": -5.47, "PBEsol": -5.05}, "from_the_free_atom": {"r²SCAN": -11.01, "r²SCAN+rVV10": -11.42, "PBEsol": -11.84, "HSE06": -11.83, "DD-PBE0": -12.11}}, "references'_moments_μB": {"the_free_atom": 4.0}, "mean_charge_levels_over_the_valence_edge_eV": {"r²SCAN": {"+4/+3": 3.24}, "r²SCAN+rVV10": {"+4/+3": 3.23}, "PBEsol": {"+4/+3": 2.91}, "HSE06": {"+4/+3": 4.07}, "DD-PBE0": {"+4/+3": 4.8}}, "methods_agree_on": {"the_stablest_charge": true, "the_sign_from_its_crystal": true, "the_sign_from_the_free_atom": true}, "by_charge": {"+3": {"mean_from_its_crystal_eV": {"r²SCAN": -4.27, "r²SCAN+rVV10": -4.4, "PBEsol": -4.05}, "mean_from_the_free_atom_eV": {"r²SCAN": -9.94, "r²SCAN+rVV10": -10.35, "PBEsol": -10.84, "HSE06": -10.52, "DD-PBE0": -10.71}, "r²SCAN_lowest_sites": {"cell 1": {"from_its_crystal_eV": -5.16, "charge_correction_in_that_eV": 1.2, "film's_bonds_changed": {"broken": {"Zr–O": 16, "Si–O": 1}, "made": {"Zr–O": 12, "Si–O": 2}}, "neighbours_Å": "O 1.95, O 1.99, O 2.19, O 2.19, O 2.29, O 2.32, O 2.43", "guest's_Bader_charge_e": 2.7, "cell's_moment_μB": 1.0, "atoms_within_3.6_Å_of_the_guest_xyz": "O 0.61 -1.05 -1.53; O 0.29 1.88 -0.59; O 0.27 -1.53 1.55; O -2.02 0.65 -0.55; O 1.83 0.24 1.35; O -1.05 1.18 1.70; O -1.59 -1.84 0.06; Si 1.42 -0.77 2.57; Si -1.03 -2.55 1.43; Zr -1.59 2.66 0.23; Zr -3.20 -0.88 -0.63; Si 0.37 -2.40 -2.35; Si -0.66 1.26 3.24"}, "cell 2": {"from_its_crystal_eV": -3.38, "charge_correction_in_that_eV": 1.37, "film's_bonds_changed": {"broken": {"Zr–O": 5, "Si–O": 2}, "made": {"Zr–O": 8, "Si–O": 3}}, "neighbours_Å": "O 1.89, O 2.02, O 2.15, O 2.24, O 2.71", "guest's_Bader_charge_e": 2.41, "cell's_moment_μB": 1.0, "guest's_Hirshfeld_moment_μB": 0.38, "highest_filled_level": {"over_the_film's_valence_edge_eV": 2.42, "share_on_the_guest": 0.31}, "atoms_within_3.6_Å_of_the_guest_xyz": "O 0.81 -1.54 0.73; O 0.74 1.41 1.24; O -1.66 -0.40 1.30; O -0.66 0.11 -2.14; O 1.57 1.30 -1.78; Zr -1.09 1.50 2.37; Si 0.43 1.12 -2.88; Si -2.28 -1.62 2.20; Si 1.82 -2.58 1.63"}}}, "+4": {"mean_from_its_crystal_eV": {"r²SCAN": -5.34, "r²SCAN+rVV10": -5.47, "PBEsol": -5.05}, "mean_from_the_free_atom_eV": {"r²SCAN": -11.01, "r²SCAN+rVV10": -11.42, "PBEsol": -11.84, "HSE06": -11.83, "DD-PBE0": -12.11}, "r²SCAN_lowest_sites": {"cell 1": {"from_its_crystal_eV": -6.29, "charge_correction_in_that_eV": 1.99, "film's_bonds_changed": {"broken": {"Zr–O": 16, "Si–O": 1}, "made": {"Zr–O": 12, "Si–O": 2}}, "neighbours_Å": "O 1.95, O 2.00, O 2.17, O 2.18, O 2.31, O 2.35, O 2.45", "guest's_Bader_charge_e": 2.7, "cell's_moment_μB": 0, "atoms_within_3.6_Å_of_the_guest_xyz": "O 0.60 -1.04 -1.54; O 0.29 1.87 -0.62; O -2.02 0.63 -0.48; O 0.24 -1.51 1.55; O 1.86 0.20 1.36; O -0.96 1.27 1.72; O -1.59 -1.86 0.05; Si 1.40 -0.80 2.56; Zr -1.61 2.65 0.21; Si -1.03 -2.57 1.43; Zr -3.20 -0.91 -0.61; Si 0.38 -2.39 -2.36; Si -0.62 1.31 3.28"}, "cell 2": {"charge_correction_in_that_eV": 2.31, "film's_bonds_changed": {"broken": {"Zr–O": 5, "Si–O": 2}, "made": {"Zr–O": 7, "Si–O": 3}}, "neighbours_Å": "O 1.85, O 1.96, O 2.14, O 2.23, O 2.53", "guest's_Bader_charge_e": 2.66, "cell's_moment_μB": 0, "atoms_within_3.6_Å_of_the_guest_xyz": "O 0.80 -1.52 0.70; O 0.40 1.44 1.27; O -1.64 -0.28 1.34; O -0.75 0.05 -2.10; O 1.44 1.23 -1.67; Si 0.34 1.08 -2.84; Zr -1.23 1.48 2.69; Si -2.31 -1.56 2.18; Si 1.78 -2.61 1.65"}}}}, "charges_with_no_value": {"0": "In r²SCAN an electron lies in the film, away from the guest, in most or all of the cells.", "+1": "In r²SCAN an electron lies in the film, away from the guest, in most or all of the cells.", "+2": "In r²SCAN an electron lies in the film, away from the guest, in most or all of the cells."}, "doubts": ["Some of these results are doubtful; see the notes after them."], "notes_on_the_results": {"doubts": ["At charge +3 in cell 1, in r²SCAN, r²SCAN+rVV10, PBEsol, HSE06 and DD-PBE0, an electron lies in the film, away from the guest."]}, "run_times": ["the guest's starting places, by geometry alone, 2 runs: 7 to 8 s each on 4 vCPUs (AMD EPYC 9755).", "relaxations with a learned potential, and not DFT, 20 runs (109 atoms): 3 to 19 s each on one shared H100.", "relaxations at each charge, in r²SCAN at the searches' cutoff, in our DFT code, 2 runs (109 atoms): 109 to 162 s each on one H100.", "relaxations at each charge, in r²SCAN at the searches' cutoff, in our DFT code, 11 runs (109 atoms): 122 to 3,558 s each on 4 vCPUs (AMD EPYC 9755).", "relaxations of the film with the guest taken out, in r²SCAN at the searches' cutoff, in our DFT code, 6 runs (108 atoms): 244 to 913 s each on 4 vCPUs (AMD EPYC 9755).", "single points in r²SCAN, with the search for lower states, in our DFT code, 6 runs (108 atoms): 87 to 535 s each on 8 vCPUs (AMD EPYC 9755).", "single points in r²SCAN, then r²SCAN+rVV10, then PBEsol, with the search for lower states, in our DFT code, 12 runs (108 to 109 atoms): 109 to 675 s each on 8 vCPUs (AMD EPYC, AMD EPYC 9755).", "single points in HSE06, then DD-PBE0, with the search for lower states, in our DFT code, 2 runs (108 atoms): 16 to 18 s each on one H200.", "single points in HSE06, then DD-PBE0, with the search for lower states, in our DFT code, 10 runs (109 atoms): 15 to 54 s each on one H100.", "the free atom in r²SCAN, in our DFT code (1 atoms): 1,480 s on 8 vCPUs (AMD EPYC 9755).", "the free atom in r²SCAN+rVV10, in our DFT code (1 atoms): 1,393 s on 8 vCPUs (AMD EPYC 9755).", "the free atom in PBEsol, in our DFT code (1 atoms): 1,204 s on 8 vCPUs (AMD EPYC 9755).", "the free atom in HSE06, in our DFT code (1 atoms): 2,988 s on 8 vCPUs (AMD EPYC 9755).", "the free atom in DD-PBE0, in our DFT code (1 atoms): 1,453 s on 8 vCPUs (AMD EPYC 9755).", "the guest's own crystal, relaxed in r²SCAN, in our DFT code (2 atoms): 22 s on 8 vCPUs (AMD EPYC 9755).", "the guest's own crystal, relaxed in r²SCAN+rVV10, in our DFT code (2 atoms): 23 s on 8 vCPUs (AMD EPYC 9755).", "the guest's own crystal, relaxed in PBEsol, in our DFT code (2 atoms): 19 s on 8 vCPUs (AMD EPYC 9755)."]}